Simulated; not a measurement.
{"formula": "Ba2MgSi2O7", "space_group": "C2/c", "property": "point defect", "of": {"defect": "P on Si's site"}, "method": {"name": "r²SCAN supercell at one k-point, searched from several starting structures in PBEsol, corrected for its size, and set against HSE06's band edges", "program": "VASP 6.6.1, with our DFT code for the band edges and the permittivity, and pydefect 0.10.1 for the correction"}, "notes": ["Charges from +1 to −1 were calculated, in a supercell of 72 atoms whose images lie 9.6 Å apart. There, at one mean-value k-point, away from Γ, VASP relaxed twelve defect structures with PBEsol, and then, with r²SCAN, the best at each charge that the defect held. A relaxation stops, often at its first step in the second functional, once it is predicted to gain under 4 meV more in the first or 8 meV in the second, and that gain is counted. One that runs out of steps may have up to 50 meV left. The size correction (after Kumagai and Oba) uses a static permittivity of 7.3 to 9.7 by axis.", "The remaining notes are on the crystal's structure and ground state.", "The gap in r²SCAN is typically 20 to 30% too narrow, by our tests."], "caution": "Some of these results are doubtful; see the notes after them.", "structure": {"cell": {"a": 8.429, "b": 10.739, "c": 8.463, "beta": 110.77}, "sites": [["Ba", "8f", 0.2264, 0.0437, 0.4742], ["Mg", "4e", 0, 0.7417, 0.25], ["Si", "8f", 0.1145, 0.2835, 0.1367], ["O", "4e", 0, 0.3343, 0.25], ["O", "8f", 0.0291, 0.3523, 0.9551], ["O", "8f", 0.1105, 0.1337, 0.132], ["O", "8f", 0.1983, 0.1567, 0.7673]], "relaxed_in": "r²SCAN", "starting_structure": "a calculated one from the Materials Project"}, "values": {"host_band_gap_eV": 6.25, "stable_charges": null, "transition_levels": [{"charges": "+1/0", "above_valence_band_eV": null, "below_conduction_band_eV": null}, {"charges": "0/-1", "above_valence_band_eV": null, "below_conduction_band_eV": null}], "formation_energy_with_fermi_level_at_valence_band_top_eV": {"+1": -3.17, "0": null, "-1": 7.55}, "formation_energy_with_fermi_level_in_mid_gap_eV": -0.04, "growth_for_these_energies": {"favours_the_defect": "most", "chemical_potentials_from_elements_at_0_K_eV": {"P": -0.25, "Si": -1.5}, "in_equilibrium_with": ["solid Mg₂SiO₄ from the Materials Project", "solid BaP₃ from the Materials Project", "solid MgO from the Materials Project", "solid Ba₃(PO₄)₂ from the Materials Project"]}, "unpaired_electrons": {"+1": 0, "0": 1, "-1": 0}}, "ground_state": {"method": "r²SCAN", "program": "our DFT code", "energy_above_hull_meV_per_atom": 0, "magnetic_order": "none"}, "notes_on_the_results": {"notes": ["Aligned by the mean electrostatic potential, HSE06's valence-band top lies 0.81 eV below r²SCAN's, and its conduction-band bottom 0.25 eV above r²SCAN's, whose gap is 5.19 eV with the supercell's settings. Unless it is said below, a deep level stays put while those edges move, so its depth changes by that edge's shift.", "At a charge of +1, it has 4 O at 1.52 to 1.59 Å, where Si had 4 O at 1.61 to 1.67 Å. At a charge of −1, it has 3 O at 1.57 to 1.60 Å, where Si had 4 O at 1.61 to 1.67 Å (of which 1 O is now 2.96 Å away), and lies 1.0 Å off the site. At a charge of 0 the defect has the localised electron. 26% of its orbital is on one P, with 59% in all on three O nearby. The P's 4 bonds to O, of 1.52 to 1.59 Å, lengthen by between 0.07 and 0.14 Å. The P moves 0.28 Å relative to those neighbours.", "The following capture's numbers are only for information, and aren't settled, since the energy of one of its two charges isn't. At a charge of 0 the defect can capture a hole from the valence-band top, which frees 5.31 eV. The atoms then move, by 3.3 amu^½ Å in mass-weighted distance, and give 2.87 eV to phonons, so the emission peaks at 2.44 eV. Of that relaxation, 0.40 eV is the correction for the cell's size, mostly for the ions' polarisation beyond it. The motion and its forces are only those within the cell. By the forces that set off that motion, the phonons' mean energy is 69 meV, and so the Huang–Rhys factor is 41. That makes the band 1.05 eV wide at half its height in the cold, and 1.12 eV at 300 K. The two states' parabolas cross 0.52 eV up, which is the classical barrier to capture without light. Any error in HSE06's gap passes into these energies.", "At a charge of 0 the electron is loosely trapped. In our tests such ones came out up to 1.1 eV deeper than in HSE06, so that charge's energy and levels aren't settled.", "These numbers aren't settled, and are only for information. The charges that came out stable are +1, 0 and −1. With the Fermi level at the valence-band top, the formation energy came out at 2.15 eV at a charge of 0. A localised carrier's energy is from an orbital of the distorted cell without it, and moves with its band edge from r²SCAN to HSE06. Counted from the valence-band top, the runs put the level (+1/0) at 5.31 eV and the level (0/−1) at 5.41 eV.", "O₂ is taken as no richer than at 1000 K and 1 bar, and all else is at 0 K. With the Fermi level less than 3.17 eV above the valence-band top its energy is below zero, so it would form until it had pushed the Fermi level back.", "Only the nearest neighbours are listed, so longer bonds may be left out. HSE06 often makes so wide a gap too narrow, by a few tenths of an eV or, in the widest, by over 2 eV, so levels may lie further from one edge or both than is given, and one just inside the true gap may be missed. The edges' error also passes into the formation energies of charged states, and of those with a shallow or localised carrier.", "Another form of this crystal is 1 meV per atom lower, so this one may be unstable to a distortion that this supercell can't hold."], "on_the_method": {"known_error": "Twenty donors' levels were 0.15 eV from measured ones on average, but the seven deeper than 0.1 eV were 0.4 off and the worst 1.4; formation energies were 0.5 eV off for Schottky and Frenkel pairs, nearly all in halides, and a like calculation of neutral oxygen vacancies was 0.8 eV off."}}, "run_times": {"this_property": ["Our DFT code, r²SCAN single point (24 atoms, 30 k-points): 12 s on 4 vCPUs (AMD EPYC).", "Our DFT code, HSE06 single point with band energies (24 atoms, 18 k-points, bands at 1 k-point): 72 s on 16 vCPUs (AMD EPYC).", "Our DFT code, r²SCAN single point with band energies (24 atoms, 63 k-points, bands at 4 k-points): 9 s on 16 vCPUs (AMD EPYC).", "Our DFT code, r²SCAN DFPT Γ-point phonons, permittivity and Born charges with their ground state (24 atoms, 30 k-points, further k-points of its own for the field's response): 49 s on 16 vCPUs (AMD EPYC).", "pydefect, finite-size charge corrections, 19 runs: 2 to 4 s each on 4 vCPUs (AMD EPYC), summing to 44 s.", "Its runs, timed or not, include those on the perfect crystal, and any on an element, but not those behind its hull of competing phases."]}}